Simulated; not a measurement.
{"formula": "HfZr2Sb2", "space_group": "P4/mbm", "property": "Mössbauer parameters", "of": {"nucleus": "121Sb"}, "method": {"name": "r²SCAN", "program": "dft", "known_error": "In our tests its isomer shifts missed 16 measured ones by 0.5 mm/s on average, and its quadrupole couplings missed 83 measured ones of various elements, three of them Sb's, by 10% in the median."}, "notes": ["The parameters are for atoms at rest. Velocities are for the γ ray of 37.13 keV. The coupling is eQVzz, for the ground level's tabulated quadrupole moment Q of −543 mb (Stone, IAEA, INDC(NDS)-0833, 2021).", "The isomer shift is against InSb, from the density at the nucleus by a straight line that is fitted to the measured shifts of 16 sites. In our tests that line put InSb itself at +0.47 mm/s, and not at zero. How well it ranks similar crystals hasn't been tested.", "Spin–orbit coupling is left out, which can move the gradients at and beside Hf and Sb. In our tests it moved some heavy elements' by next to nothing, and Bi's in Bi₂Se₃ by over half."], "values": {"sites": {"Sb": {"isomer_shift_mm_per_s": 2.01, "quadrupole_coupling_mm_per_s": -2.75, "Vzz_1e21_V_per_m2": 6.27, "asymmetry": 0.31, "Vzz_axis": "at right angles to c (towards a neighbouring Sb)"}}}, "structure": {"cell": {"a": 7.682, "c": 3.81}, "sites": [["Hf", "2a", 0, 0, 0], ["Zr", "4h", 0.1533, 0.6533, 0.5], ["Sb", "4g", 0.3539, 0.8539, 0]], "relaxed_in": "r²SCAN", "starting_structure": "a calculated one from the Alexandria database"}, "ground_state": {"method": "r²SCAN", "program": "dft", "energy_above_hull_meV_per_atom": 69, "magnetic_order": "none"}, "notes_on_the_results": {"notes": ["By Löwdin's projections, Sb's valence shell holds 1.45 s and 3.66 p electrons, of which the p orbital along the axis of Vzz holds 1.16 electrons, and the two across it 1.25 each on average. These counts move charge from anions to cations, so they compare only between sites with like neighbours, and to about 0.03 electron. In our tests an imbalance of under 0.2 electron followed the gradient poorly. In a few test crystals an s electron was worth about −19 mm/s of shift, and a p electron +1."]}, "run_times": {"this_property": ["r²SCAN single point with electric field gradients (10 atoms, 1,782 k-points): 19 s on 16 vCPUs (AMD EPYC).", "r²SCAN single point with electric field gradients (10 atoms, 792 k-points): 45 s on 4 vCPUs (AMD EPYC).", "r²SCAN single point (10 atoms, 400 k-points): 37 s on 4 vCPUs (AMD EPYC).", "Together these used 11 vCPU-minutes."]}}